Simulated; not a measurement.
{"formula": "BeCl2", "space_group": "Ibam", "property": "relaxed structure and ground state", "method": {"name": "rVV10", "program": "VASP 6.6.1", "in_general": "The crystal is relaxed with density functional theory in VASP, a plane-wave PAW code, using rVV10, a nonlocal van der Waals functional, with spin. DFT starts from a learned potential's guess (PET-MAD or PET-OMat) where that lies near the starting structure, and from the starting structure too where the guess goes far. A few collinear magnetic orders are tried wherever a moment survives, and the relaxation keeps the starting symmetry unless such an order lowers it. All this is at 0 K, for perfectly ordered crystals, without zero-point energy, spin–orbit coupling or a Hubbard U. VASP gives the energies, forces and stresses, and our own optimiser moves the atoms and the cell, with the stress corrected for the finite cutoff."}, "values": {"volume_Å3_per_atom": 21.57, "density_g_per_cm3": 2.05, "formation_energy_eV_per_atom": -1.587, "band_gap_eV": 6.2, "least_direct_gap_eV": 6.4, "magnetic_order": "none"}, "structure": {"cell": {"a": 5.122, "b": 9.63, "c": 5.249}, "sites": [["Be", "4a", 0, 0, 0.25], ["Cl", "8j", 0.2156, 0.1149, 0]], "relaxed_in": "rVV10", "starting_structure": "a measured one from the Crystallography Open Database", "before_relaxation": {"space_group": "Ibam", "cell": {"a": 5.285, "b": 9.807, "c": 5.227}, "sites": [["Be", "4a", 0, 0, 0.25], ["Cl", "8j", 0.207, 0.1117, 0]]}}, "measured": ["Measured at an unlisted temperature: a = 5.285 Å, b = 9.807 Å and c = 5.227 Å (Zhurnal Neorganicheskoi Khimii 45, 1619, 2000; COD 1526848). The relaxed volume is 4.4% smaller. In the measured cell, the relaxed fractional coordinates put every atom within 0.06 Å of its measured place."], "notes_on_the_results": {"notes": ["Relaxed BeCl₂: space group Ibam, 6 atoms in the primitive cell, 21.57 Å³ per atom, 2.05 g/cm³", "Neighbours: Be has 4 Cl at 2.04 Å [BeCl₄ tetrahedron, angles 100 to 115°]. Cl has 2 Be at 2.04 Å (80° apart). The shortest Be–Be distance is 2.62 Å.", "The strongest bonds, judged by their lengths, form chains, and the shortest contact between those is Cl–Cl at 3.65 Å.", "Formation energy: −1.587 eV per atom, from hcp Be (space group P6_3/mmc) and Cl₂ molecules.", "Magnetism: no moments survive from a start with parallel spins.", "Band gap (rVV10): 6.20 eV, indirect, from a point near k = (0.54, 0, 0) to Γ. The least direct gap is 6.40 eV, at Γ. Here k is in the reciprocal axes of the conventional cell."]}, "run_times": {"this_calculation": ["VASP, rVV10 single point (6 atoms, 32 k-points, spin-polarised, light settings): 35 s on 16 vCPUs (AMD EPYC).", "The learned potential PET-OMat, finite-difference Hessian to precondition DFT's relaxation, 3 runs (6 atoms): 9 s each on 4 vCPUs (Intel Xeon), summing to 27 s.", "VASP, rVV10 relaxation, 3 runs (6 atoms): from 38 s (36 k-points, 3 steps) to 75 s (144 k-points, 3 steps) on 16 vCPUs (AMD EPYC), summing to 3.1 min.", "VASP, rVV10 single point with band energies (6 atoms, 72 k-points, bands at 107 k-points): 49 s on 16 vCPUs (Intel Xeon).", "Together these used 73 vCPU-minutes."]}}